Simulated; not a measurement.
{"material": "amorphous SiO₂/largely crystalline HfO₂ with an oxide layer of 75% Nb and 25% Ga", "family": "dipole layers between amorphous silica and largely crystalline hafnia", "design": {"dopant": "Ga", "codopant": "Nb", "share": 75}, "added_cations_1e14_per_cm2": {"Ga": 1.81, "Nb": 5.44}, "method": "Learned potentials made this structure. NEP89 quenched the two films, and PET-MAD relaxed them, and then, with every mass set to 25 u, melted the middle of the stack at 5000 K, held it at 3200 K for 4.5 ps, cooled it to 1400 K in 9 ps and then to 100 K, and relaxed it. r²SCAN at 500 eV (PAW, Γ point, dipole correction) then relaxed it for up to 12 steps, towards 0.12 eV/Å. Atoms tagged 0 stayed where the potentials put them, and those tagged 2 moved as one body. The undoped stacks' and crystalline oxides' values were calculated beforehand in the DFT code, with the same PAW files. A threshold shift is the vacuum step of a blank, which is the same stack with a layer of HfO₂, less this stack's.", "check_against_measurements": "This method missed its check: for six elements, differences between mean shifts were 0.32 V off, where 0.25 was allowed and predicting no change gives 0.44. That supports a large change's direction, and not its size. The other quantities are unchecked. No measured shift was compared for Ga. No measured shift was compared for Nb.", "limits": "There is no silicon channel, gate metal or fixed charge, and the layer was put at the interface by hand. The potentials have no explicit long-range electrostatics. PET-MAD's energies favour large dipoles more than r²SCAN's do, so it probably exaggerates differences between layers. The slab's free faces can set its gap. The melt's height is fixed by an assumed volume for each oxide, which the added thickness mostly repeats.", "note": "This is one small glass. Its step scatters from glass to glass by 0.6 to 1.2 V, depending on the layer, so only the mean of many is a prediction. A state's shares are as the DFT code divides it among the atoms, and another division would give other shares.", "zero_of_the_shifts": "The blank only adds HfO₂ to HfO₂, which should shift nothing, yet its vacuum step lies 0.26 ± 0.05 V from that of the stack with no layer, for an unknown cause. So the zero of these shifts is unsure by about that much, and those from the blank were mostly more negative than the measured ones. This layer's mean shift is negative from the blank and positive from the stack with no layer, so the calculation doesn't show which way it moves a threshold.", "threshold_shift_of_all_cells_V": {"mean": -0.053, "standard_error": 0.064, "cells": 125, "mean_from_the_stack_with_no_layer": 0.201}, "r2SCAN": {"vacuum_step_hafnia_less_silica_eV": -1.634, "slab_gap_eV": 3.624, "highest_filled_state_shares": {"Si": 0.0, "O": 0.94, "Hf": 0.04, "Nb": 0.01, "Ga": 0.01}, "lowest_empty_state_shares": {"Si": 0.01, "O": 0.32, "Hf": 0.04, "Nb": 0.63, "Ga": 0.0}, "threshold_shift_V": -0.341, "largest_force_left_eV_per_angstrom": 0.111, "dopants": {"Ga": {"effective_coordination_number": 3.95, "oxygen_bond_angstrom": 1.863, "share_of_its_oxygens_on_Si": 0.0, "share_of_its_oxygens_on_Hf": 0.75}, "Nb": {"effective_coordination_number": 4.5, "oxygen_bond_angstrom": 1.916, "share_of_its_oxygens_on_Si": 0.22, "share_of_its_oxygens_on_Hf": 0.48}}, "Si_O_Si_bridges": 45, "oxygens_on_one_Si": 6, "O_O_bonds": 0}, "structure_from_the_learned_potentials": {"cell_angstrom": [10.5, 10.5, 30.0], "elements": "Si Si O O O Si O Si Si O O Si O O Si O O O O O O Si O O Si Si Si Si O O O Si O O O O Si O Si O O O O O Si O O O Si O O Si O Si O O Si O O O Si O Si O O O O O Si O Si O O O O Hf O Hf O Hf O O Hf O Hf Hf O O Hf O O O Hf O Hf O Hf O O O Hf O Hf O Hf Hf O Hf O O O O O O O O O O O O Hf O O O O Hf Hf O O Hf O O O Hf Hf Hf O Hf O O Hf O O O Nb O O O O O Nb O O Nb O O O O O Ga Nb O Nb O O O Nb O Ga O", "tags": "01101100010001111011011010111101100111011111110010010011101000001100010021211111222212222112121221111122111221211121212122121212122221222111221111111111111111111111111111", "positions_angstrom": [[5.265, 9.789, 6.418], [7.595, 5.728, 9.471], [1.37, 6.251, 13.335], [4.364, 3.748, 6.823], [8.602, 5.055, 10.578], [1.72, 4.824, 12.642], [2.082, 4.79, 7.473], [4.171, 7.804, 8.431], [0.012, 1.104, 7.145], [4.111, 10.068, 12.002], [4.382, 6.175, 8.15], [0.307, 8.926, 6.153], [2.952, 1.602, 7.628], [7.729, 1.771, 12.634], [9.164, 8.926, 11.409], [7.937, 5.142, 18.87], [7.399, 3.794, 14.344], [5.263, 8.869, 7.795], [9.715, 2.604, 10.953], [9.049, 0.05, 11.192], [6.665, 4.502, 8.943], [3.982, 8.515, 11.538], [1.782, 2.932, 9.366], [0.81, 10.486, 6.256], [8.105, 2.403, 14.076], [8.231, 9.89, 6.39], [1.298, 7.841, 12.958], [6.681, 7.217, 11.89], [3.149, 4.749, 11.848], [9.684, 2.76, 13.993], [0.596, 0.721, 8.643], [6.413, 5.01, 14.022], [2.078, 6.825, 17.408], [3.448, 6.298, 5.782], [4.139, 8.991, 5.492], [7.787, 8.392, 12.086], [3.17, 0.846, 11.715], [7.406, 2.05, 10.088], [2.056, 1.378, 8.961], [1.726, 0.857, 12.445], [9.356, 8.248, 9.957], [1.551, 8.728, 14.283], [6.699, 6.778, 10.324], [5.022, 4.278, 13.553], [9.952, 4.165, 10.506], [3.925, 2.19, 12.179], [1.498, 8.148, 5.362], [10.365, 4.466, 8.95], [8.474, 1.573, 11.207], [6.758, 9.815, 5.731], [2.825, 8.132, 7.573], [6.27, 3.162, 9.758], [8.307, 6.558, 8.242], [2.994, 7.885, 5.965], [4.087, 8.199, 9.964], [2.877, 0.671, 10.124], [4.392, 3.744, 12.159], [8.932, 0.849, 6.782], [10.411, 8.384, 12.294], [9.318, 9.075, 5.464], [3.603, 5.219, 7.043], [0.397, 2.699, 7.034], [4.455, 2.186, 7.429], [5.073, 0.924, 6.592], [5.56, 3.781, 11.062], [0.557, 4.661, 11.545], [5.297, 2.321, 8.828], [10.45, 8.149, 7.572], [1.056, 3.74, 8.143], [5.2, 7.749, 12.266], [9.045, 8.014, 8.401], [8.076, 9.159, 7.823], [2.061, 5.779, 24.578], [3.536, 2.375, 19.559], [9.057, 5.779, 24.575], [8.984, 8.754, 19.186], [10.274, 7.551, 15.817], [3.853, 6.365, 20.527], [1.838, 3.556, 13.704], [7.262, 0.978, 20.603], [9.05, 2.969, 24.634], [2.056, 0.528, 24.584], [0.308, 1.82, 24.212], [0.312, 0.567, 22.628], [9.156, 3.326, 19.331], [9.063, 9.658, 23.115], [9.062, 0.53, 24.586], [0.307, 3.293, 22.826], [3.809, 7.068, 24.21], [0.258, 4.809, 18.767], [3.734, 8.038, 19.281], [5.558, 8.218, 24.637], [7.331, 5.994, 20.543], [5.554, 0.528, 24.571], [1.819, 8.417, 18.704], [7.316, 0.561, 22.628], [2.06, 4.406, 23.107], [7.266, 2.912, 19.805], [1.964, 4.701, 20.979], [3.659, 5.11, 18.94], [5.4, 3.328, 19.264], [5.56, 9.828, 20.841], [9.054, 4.404, 23.108], [7.295, 5.815, 22.628], [0.184, 6.1, 20.473], [3.966, 0.556, 20.46], [2.113, 10.239, 20.908], [5.552, 4.408, 23.111], [2.061, 2.97, 24.635], [8.941, 7.268, 20.651], [2.059, 8.221, 24.636], [1.603, 9.526, 16.939], [4.095, 10.363, 18.496], [5.463, 1.859, 20.882], [7.313, 8.539, 22.825], [0.627, 2.29, 19.536], [5.554, 5.776, 24.589], [9.016, 9.873, 20.98], [3.797, 0.559, 22.623], [9.094, 9.815, 16.886], [5.56, 9.65, 23.107], [5.551, 2.969, 24.635], [1.854, 7.225, 20.518], [3.81, 8.535, 22.818], [2.281, 3.195, 17.336], [3.804, 1.819, 24.204], [2.038, 3.645, 19.235], [3.806, 3.283, 22.81], [9.171, 4.658, 21.021], [7.308, 7.068, 24.212], [0.312, 8.539, 22.815], [0.313, 5.816, 22.623], [7.301, 3.289, 22.816], [0.218, 0.616, 20.568], [0.312, 7.072, 24.206], [2.06, 9.656, 23.109], [3.813, 5.812, 22.626], [5.6, 8.748, 18.662], [0.924, 4.741, 15.899], [5.224, 7.183, 17.34], [7.304, 1.822, 24.206], [9.064, 8.218, 24.638], [5.514, 4.757, 20.894], [10.134, 0.071, 14.319], [0.653, 1.576, 13.865], [8.775, 1.976, 17.83], [8.812, 5.545, 16.611], [7.713, 1.364, 15.265], [4.083, 1.971, 15.73], [2.506, 8.028, 11.916], [7.732, 0.651, 17.018], [10.47, 7.34, 18.647], [3.678, 4.942, 15.81], [0.128, 5.949, 16.89], [0.249, 9.78, 19.106], [6.051, 10.0, 16.81], [7.412, 10.183, 18.982], [6.411, 5.918, 15.351], [6.01, 1.875, 17.891], [3.766, 6.06, 17.239], [0.327, 9.296, 15.671], [1.516, 1.596, 15.406], [6.974, 5.974, 17.191], [9.105, 1.864, 20.813], [7.468, 7.662, 18.244], [5.834, 4.611, 17.669], [2.781, 3.341, 15.607], [6.975, 5.945, 12.829], [4.74, 0.858, 17.022], [5.77, 7.21, 20.253]]}, "structure_after_r2SCAN": {"cell_angstrom": [10.5, 10.5, 30.0], "elements": "Si Si O O O Si O Si Si O O Si O O Si O O O O O O Si O O Si Si Si Si O O O Si O O O O Si O Si O O O O O Si O O O Si O O Si O Si O O Si O O O Si O Si O O O O O Si O Si O O O O Hf O Hf O Hf O O Hf O Hf Hf O O Hf O O O Hf O Hf O Hf O O O Hf O Hf O Hf Hf O Hf O O O O O O O O O O O O Hf O O O O Hf Hf O O Hf O O O Hf Hf Hf O Hf O O Hf O O O Nb O O O O O Nb O O Nb O O O O O Ga Nb O Nb O O O Nb O Ga O", "tags": "01101100010001111011011010111101100111011111110010010011101000001100010021211111222212222112121221111122111221211121212122121212122221222111221111111111111111111111111111", "positions_angstrom": [[5.265, 9.789, 6.418], [7.586, 5.735, 9.474], [1.327, 6.316, 13.342], [4.364, 3.748, 6.823], [8.6, 5.08, 10.581], [1.686, 4.883, 12.669], [2.082, 4.79, 7.473], [4.171, 7.804, 8.431], [0.012, 1.104, 7.145], [4.127, 10.119, 11.998], [4.382, 6.175, 8.15], [0.307, 8.926, 6.153], [2.952, 1.602, 7.628], [7.735, 1.802, 12.698], [9.143, 8.96, 11.402], [7.776, 5.275, 18.992], [7.373, 3.873, 14.373], [5.263, 8.869, 7.795], [9.687, 2.626, 10.966], [9.007, 0.081, 11.201], [6.665, 4.502, 8.943], [3.964, 8.564, 11.541], [1.787, 2.935, 9.359], [0.81, 10.486, 6.256], [8.09, 2.48, 14.125], [8.231, 9.89, 6.39], [1.261, 7.912, 12.998], [6.661, 7.246, 11.893], [3.117, 4.802, 11.878], [9.667, 2.838, 14.033], [0.596, 0.721, 8.643], [6.371, 5.081, 14.074], [1.936, 6.931, 17.505], [3.448, 6.298, 5.782], [4.139, 8.991, 5.492], [7.771, 8.413, 12.074], [3.16, 0.891, 11.751], [7.35, 2.079, 10.162], [2.056, 1.378, 8.961], [1.744, 0.899, 12.541], [9.347, 8.272, 9.957], [1.444, 8.764, 14.361], [6.682, 6.776, 10.334], [4.988, 4.346, 13.584], [9.946, 4.182, 10.512], [3.907, 2.246, 12.204], [1.498, 8.148, 5.362], [10.365, 4.466, 8.95], [8.443, 1.606, 11.25], [6.758, 9.815, 5.731], [2.825, 8.132, 7.573], [6.234, 3.186, 9.777], [8.307, 6.558, 8.242], [2.994, 7.885, 5.965], [4.036, 8.215, 9.964], [2.838, 0.703, 10.166], [4.364, 3.803, 12.186], [8.932, 0.849, 6.782], [10.39, 8.453, 12.302], [9.318, 9.075, 5.464], [3.603, 5.219, 7.043], [0.397, 2.699, 7.034], [4.455, 2.186, 7.429], [5.073, 0.924, 6.592], [5.512, 3.836, 11.063], [0.541, 4.68, 11.56], [5.297, 2.321, 8.828], [10.45, 8.149, 7.572], [1.056, 3.74, 8.143], [5.179, 7.782, 12.253], [9.045, 8.014, 8.401], [8.076, 9.159, 7.823], [1.931, 5.974, 24.688], [3.41, 2.538, 19.701], [8.926, 5.974, 24.684], [8.857, 8.892, 19.286], [10.127, 7.632, 15.891], [3.691, 6.52, 20.625], [1.791, 3.655, 13.772], [7.141, 1.118, 20.702], [8.919, 3.164, 24.744], [1.925, 0.723, 24.694], [0.177, 2.015, 24.322], [0.181, 0.762, 22.738], [9.023, 3.464, 19.456], [8.933, 9.853, 23.224], [8.931, 0.725, 24.695], [0.176, 3.488, 22.935], [3.678, 7.263, 24.32], [0.133, 4.946, 18.874], [3.592, 8.178, 19.345], [5.428, 8.413, 24.747], [7.184, 6.171, 20.645], [5.424, 0.723, 24.68], [1.679, 8.547, 18.773], [7.186, 0.756, 22.737], [1.929, 4.601, 23.216], [7.143, 3.062, 19.948], [1.859, 4.883, 21.081], [3.524, 5.273, 19.032], [5.288, 3.469, 19.388], [5.428, 9.989, 20.958], [8.924, 4.599, 23.218], [7.164, 6.01, 22.738], [0.044, 6.258, 20.575], [3.838, 0.714, 20.57], [1.985, 10.414, 21.037], [5.421, 4.603, 23.22], [1.931, 3.166, 24.744], [8.812, 7.426, 20.761], [1.928, 8.416, 24.746], [1.466, 9.623, 17.002], [3.988, 10.521, 18.599], [5.344, 2.005, 20.992], [7.183, 8.734, 22.935], [0.516, 2.452, 19.683], [5.424, 5.971, 24.698], [8.886, 10.035, 21.082], [3.666, 0.754, 22.732], [8.989, 9.932, 16.974], [5.429, 9.845, 23.217], [5.421, 3.164, 24.744], [1.709, 7.395, 20.61], [3.679, 8.73, 22.927], [2.204, 3.332, 17.45], [3.673, 2.014, 24.314], [1.92, 3.8, 19.338], [3.675, 3.478, 22.919], [9.042, 4.825, 21.127], [7.178, 7.263, 24.322], [0.181, 8.734, 22.925], [0.183, 6.011, 22.733], [7.171, 3.484, 22.925], [0.097, 0.764, 20.672], [0.181, 7.267, 24.316], [1.93, 9.852, 23.218], [3.682, 6.007, 22.736], [5.461, 8.879, 18.752], [0.798, 4.834, 16.001], [5.1, 7.321, 17.412], [7.174, 2.017, 24.316], [8.933, 8.414, 24.747], [5.382, 4.923, 21.002], [10.08, 0.168, 14.385], [0.64, 1.652, 13.929], [8.647, 2.087, 17.978], [8.682, 5.636, 16.754], [7.683, 1.492, 15.357], [4.025, 2.157, 15.835], [2.491, 8.124, 11.986], [7.631, 0.77, 17.109], [10.323, 7.467, 18.733], [3.553, 5.099, 15.874], [0.004, 6.049, 16.989], [0.133, 9.911, 19.219], [5.946, 10.157, 16.898], [7.291, 10.307, 19.077], [6.323, 5.967, 15.426], [5.902, 2.013, 18.015], [3.641, 6.194, 17.322], [0.204, 9.367, 15.726], [1.478, 1.698, 15.481], [6.841, 6.083, 17.286], [8.982, 2.014, 20.928], [7.334, 7.774, 18.368], [5.682, 4.748, 17.77], [2.686, 3.481, 15.708], [6.946, 6.014, 12.887], [4.633, 1.014, 17.125], [5.618, 7.372, 20.356]]}, "run_times": ["melt and quench of 2 cells with the learned potential PET-MAD, 64 runs (170 atoms): 2,083 to 6,668 s each on 4 vCPUs (AMD EPYC, Intel Xeon).", "r²SCAN relaxation, 128 runs (170 atoms): 102 to 1,479 s each on 16 vCPUs (AMD EPYC, Intel Xeon).", "HSE06 single point, 4 runs (170 atoms): 487 to 857 s each on 16 vCPUs (AMD EPYC, Intel Xeon)."]}